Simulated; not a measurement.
{"formula": "Ba3Cu2RuO9", "space_group": "C2/m", "property": "Bader charges", "method": {"name": "r²SCAN+U (U = 3 eV on Cu), with Bader's analysis of the density", "program": "our DFT code", "known_error": "In our tests on over 100 crystals, our DFT code's and VASP's mean charges of an element differed by 0.01 e in the median, and by about 0.3 e at most, in perchlorates, where our DFT code's match a calculation with all the electrons."}, "notes": ["Sites are numbered by element in the order of the structure's list, and are given only where an element's atoms differ by 0.05 e or more.", "A Bader charge is not an oxidation state: in a salt it's usually smaller, and in an alloy it also counts how the atoms share the space.", "Our own script averages the atoms' charges, and gives any maximum of the density on a bond between two like atoms of a non-metal or metalloid to those atoms.", "Electrons between the atoms, as in an electride, count as an atom's unless the density has a maximum there.", "The remaining notes are on the crystal's structure and ground state.", "r²SCAN+U can choose the wrong magnetic order, or give one to a crystal that really has none."], "caution": "The crystal's structure or ground state is in some doubt; see the notes after the results.", "values": {"mean_charges_e": {"Ba": 1.61, "Cu": 1.28, "Ru": 2.29, "O": -1.08}, "charges_of_unlike_sites_e": {"O1": -1.12, "O2": -1.14, "O3": -1.04, "O4": -1.05}, "mean_basin_volumes_Å3": {"Ba": 20.9, "Cu": 8.5, "Ru": 8.8, "O": 12.0}}, "structure": {"cell": {"a": 10.067, "b": 5.548, "c": 7.041, "beta": 93.85}, "sites": [["Ba", "2a", 0, 0, 0], ["Ba", "4i", 0.3314, 0, 0.679], ["Cu", "4i", 0.3366, 0, 0.1502], ["Ru", "2c", 0, 0, 0.5], ["O", "2b", 0, 0.5, 0], ["O", "4e", 0.25, 0.25, 0], ["O", "4i", 0.1491, 0, 0.3542], ["O", "8j", 0.0819, 0.2431, 0.6587]], "relaxed_in": "r²SCAN+U (U = 3 eV on Cu)", "starting_structure": "a calculated one from the Alexandria database"}, "ground_state": {"method": "r²SCAN+U", "program": "our DFT code", "energy_above_hull_meV_per_atom": 77, "magnetic_order": "antiferromagnetic"}, "notes_on_the_results": {"notes": ["The remaining notes are on the crystal's structure and ground state.", "The crystal's relaxation began in space group P-3m1 with 15 atoms in the primitive cell, and didn't keep that symmetry.", "Against the structure on which the magnetic orders were first compared, the lowest one's relaxation strains the crystal by up to 5.1% and shifts atoms by up to 0.12 Å.", "The crystal comes out as a metal with its U, which suits insulators: a U favours moments, and an order of charges or orbitals that would open a gap can be missed.", "The ground state leaves out spin–orbit coupling, which is strong on Ru, and can change or remove the moments, and with them the order and any gap."]}, "run_times": {"this_property": ["Our DFT code, r²SCAN+U single point with Bader charges (30 atoms, 240 k-points, spin-polarised): 2.8 min on 16 vCPUs (AMD EPYC)."]}}